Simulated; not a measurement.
{"formula": "MnO2", "space_group": "P4_2/mnm", "property": "band gap", "method": {"name": "HSE06, without phonons or spin–orbit coupling", "program": "dft", "known_error": "In our tests on 44 magnetic insulators of 3d metals, HSE06 missed the measured gap, mostly an edge of absorption, by 0.7 eV on average, and was usually too wide."}, "notes": ["The remaining notes are on the crystal's structure and ground state.", "r²SCAN+U can choose the wrong magnetic order, or give one to a crystal that really has none."], "values": {"band_gap_eV": 1.76, "gap_type": "direct", "valence_top_at": "Γ", "conduction_bottom_at": "Γ", "least_direct_gap_eV": 1.76, "sizes_of_the_largest_moments_within_atomic_spheres_μB": {"Mn": 2.56}}, "measured": ["Measured: band gap 0.26 eV (β).", "Measured: band gap 0.25 eV (pyrolusite).", "Measured: ordered moment 2.34 μB (for Mn)."], "structure": {"cell": {"a": 4.387, "c": 2.879}, "sites": [["Mn", "2a", 0, 0, 0], ["O", "4f", 0.3052, 0.3052, 0]], "relaxed_in": "r²SCAN+U (U = 1.7 eV on Mn)", "starting_structure": "a measured one from the Crystallography Open Database"}, "ground_state": {"method": "r²SCAN+U", "program": "dft", "energy_above_hull_meV_per_atom": 0, "band_gap_eV": 0.72, "magnetic_order": "antiferromagnetic"}, "run_times": {"this_property": ["HSE06 single point with band energies (6 atoms, 175 k-points, bands at 4 k-points, spin-polarised): 2.1 min on 16 vCPUs (Intel Xeon)."]}}